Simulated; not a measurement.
{"formula": "LiBO2", "space_group": "I-42d", "property": "dielectric response", "method": {"name": "r²SCAN perturbation theory, at 0 K", "program": "dft", "known_error": "In our tests against measurements, in r²SCAN, electronic permittivities of main-group and closed-shell compounds were typically 4% too high (65 crystals), and static ones under 20 were 4% off (85, mostly measured at room temperature)."}, "notes": ["The indices and the reflectance, at normal incidence, hold well below the gap and above the vibrations, and the polarisability is by Clausius and Mossotti's relation. A single permittivity is a mean over directions, and the single index and the reflectance follow from the mean electronic permittivity. The principal indices are listed lowest first, and the birefringence is their spread.", "Tensors have x along a and y in the plane of a and b, and a Born tensor is that of the atom at its site's listed position, with a row for each direction of the field.", "The listed frequencies are harmonic, at Γ and transverse, with each degenerate set given once. Stability away from Γ wasn't calculated.", "The static permittivity is for a cell that keeps its shape, so it leaves out any part from a piezoelectric strain.", "The remaining notes are on the crystal's structure and ground state.", "The measured crystal that matches it was made under high pressure, and may be only metastable at normal pressure.", "The gap in r²SCAN is typically 20 to 30% too narrow, by our tests."], "values": {"static_permittivity": 7.66, "electronic_permittivity": 2.81, "ionic_permittivity": 4.85, "refractive_index": 1.68, "principal_refractive_indices": [1.67, 1.67, 1.69], "birefringence": 0.02, "reflectance_below_the_gap": 0.064, "electronic_polarisability_Å3_per_formula_unit": 2.56, "static_permittivity_tensor": [[6.52, 0, 0], [0, 6.52, 0], [0, 0, 9.93]], "electronic_permittivity_tensor": [[2.79, 0, 0], [0, 2.79, 0], [0, 0, 2.86]], "born_charges_e": [{"site": "Li", "mean": 1.06, "tensor": [[1.05, 0.01, 0], [-0.01, 1.05, 0], [0, 0, 1.07]]}, {"site": "B", "mean": 2.48, "tensor": [[2.48, -0.25, 0], [0.25, 2.48, 0], [0, 0, 2.47]]}, {"site": "O", "mean": -1.77, "tensor": [[-1.46, 0, 0], [0, -2.07, 0.61], [0, 0.64, -1.77]]}], "infrared_active_frequencies_cm-1": [307, 354, 487, 515, 687, 765, 839, 855, 969], "permittivity_that_each_adds": [1.54, 0.04, 1.05, 0.02, 0.21, 0.16, 0.62, 0.8, 0.42], "other_optical_frequencies_cm-1": [396, 518, 585, 701, 953, 959], "highest_polar_longitudinal_frequency_cm-1": 1211}, "structure": {"cell": {"a": 4.177, "c": 6.535}, "sites": [["Li", "4a", 0, 0, 0], ["B", "4b", 0, 0, 0.5], ["O", "8d", 0.3412, 0.25, 0.125]], "relaxed_in": "r²SCAN", "starting_structure": "a measured one from the Crystallography Open Database"}, "ground_state": {"method": "r²SCAN", "program": "dft", "energy_above_hull_meV_per_atom": 0, "magnetic_order": "none"}, "notes_on_the_results": {"notes": ["Of the 4.85 that the ions add to the mean permittivity, 1.54 comes from the vibration at 307 cm⁻¹ (kinetic energy 86% Li and 13% O), 1.05 from that at 487 cm⁻¹ (85% Li and 13% O) and 0.80 from that at 855 cm⁻¹ (54% B and 46% O). The polar vibrations' mean frequency, weighted by what each adds and taken over inverse squares, is 447 cm⁻¹.", "The lowest optical vibration's kinetic energy is 86% Li and 13% O, and the highest one's 87% B and 12% O."]}, "run_times": {"this_property": ["r²SCAN DFPT Γ-point phonons, permittivity and Born charges with their ground state (8 atoms, 144 k-points, further k-points of its own for the field's response): 16 s on 4 vCPUs (AMD EPYC)."]}}